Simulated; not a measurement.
{"formula": "CoIr3", "space_group": "Pm-3m", "property": "orbital make-up of the electronic states", "method": {"name": "r²SCAN, with Löwdin's projections of the states", "program": "our DFT code", "known_error": "In our tests on 61 crystals, our DFT code and VASP agreed within 0.05 eV on a centre and 1 point on a share nine times in ten, but another choice of orbitals often changes a share by 10 to 60% of itself, and typically moves a centre by 0.1 eV, or by 0.3 for an early metal's d and 0.7 for a metal's p."}, "notes": ["Our DFT code projects the states on free atoms' orbitals, made orthogonal by Löwdin's method, and our own script averages over energy, so counts and shares are approximate.", "A shell's centre is the mean energy of the middle 80% of its filled states, over all its element's atoms, and its marks are the means around their 10% and 90% points. Its count includes its share of the bonds, so a formally empty shell has one too.", "Energies are from the Fermi level, and states are counted down to −12 eV. A shell may have gaps between its marks, so its centre is a mean and needn't be a level. Weight in a distant band can pull a mark far out, and the centre too.", "Densities of states are of both spins, and are converged to about 5%, except beside narrow peaks and in dips. Those at the Fermi level are averaged over about 0.1 eV, so beside a steep edge they take in its tail.", "The rest of the states lies in shells that aren't named, such as most elements' outer s, or in no orbital, as between the atoms. Most metals' empty p shells aren't projected on, so their neighbours' counts and shares take in part of that weight.", "These states are calculated without spin–orbit coupling, which would split Ir 5d.", "The remaining notes are on the crystal's structure and ground state.", "r²SCAN puts the magnetic metals Cr, Fe and Co too low in energy beside many of their compounds, so one that has been made can seem unstable, most of all where that element is among its competing phases.", "r²SCAN can give a metal moments that are too large, or that the real one lacks, and can choose the wrong order."], "caution": "The crystal's structure or ground state is in some doubt; see the notes after the results.", "values": {"filled_shells": {"Co 3d": {"electrons_per_atom": 7.6, "centre_eV": -2.88, "lower_mark_eV": -5.4, "upper_mark_eV": -0.7}, "Ir 5d": {"electrons_per_atom": 7.9, "centre_eV": -3.66, "lower_mark_eV": -6.5, "upper_mark_eV": -0.7}}, "states_at_the_fermi_level_per_eV_per_atom": 0.9, "mean_states_per_eV_per_atom_in_ranges_from_the_fermi_level": {"−1.5 to 0 eV": 1.19, "−0.3 to 0 eV": 1.1, "0 to 0.3 eV": 0.87, "0 to 1.5 eV": 0.98}, "shares_at_the_fermi_level_percent": {"Ir 5d": 69, "Co 3d": 24, "the rest": 7}, "states_at_the_fermi_level_per_eV_per_atom_of_its_element": {"Co 3d": 0.87, "Ir 5d": 0.83}}, "structure": {"cell": {"a": 3.783}, "sites": [["Co", "1a", 0, 0, 0], ["Ir", "3c", 0, 0.5, 0.5]], "relaxed_in": "r²SCAN", "starting_structure": "a calculated one from the Alexandria database"}, "ground_state": {"method": "r²SCAN", "program": "our DFT code", "energy_above_hull_meV_per_atom": 42, "magnetic_order": "antiferromagnetic"}, "notes_on_the_results": {"notes": ["Within 1.5 eV of the Fermi level the density of states, per eV and atom and averaged over about 0.1 eV, is highest (1.43) at −1.35 eV. Within 1.5 eV of the Fermi level it is lowest (0.77) at +1.30 eV.", "The remaining notes are on the crystal's structure and ground state.", "Another structure of this formula, one built by analogy with a form of NiIr₃, in space group I4/mmm, lies 39 meV per atom below the crystal.", "In its magnetic order, a distortion strains the crystal by up to 0.3%, which is averaged out in the structure that is given."]}, "run_times": {"this_property": ["Our DFT code, r²SCAN single point with density of states (8 atoms, 490 k-points, 2,448-point k-mesh for the density of states, spin-polarised): 27 s on 16 vCPUs (Intel Xeon)."]}}